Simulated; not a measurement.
{"formula": "Sr2Ca(BO3)2", "space_group": "R-3m", "property": "point defect", "of": {"defect": "N on O's site"}, "method": {"name": "HSE06 supercell at one k-point, with the atoms held where r²SCAN left them after a search in PBEsol, and corrected for its size", "program": "VASP 6.6.1, with our DFT code for the band gap and the permittivities, and pydefect 0.10.1 for the correction"}, "notes": ["Charges from +1 to −1 were calculated, in a supercell of 66 atoms whose images lie 10.0 Å apart. There, at one mean-value k-point, away from Γ, VASP relaxed nine defect structures with PBEsol, and then, with r²SCAN, the best at each charge that the defect held. A relaxation stops, often at its first step in the second functional, once it is predicted to gain under 4 meV more in the first or 8 meV in the second, and that gain is counted. One that runs out of steps may have up to 50 meV left. The size correction (after Kumagai and Oba) uses a static permittivity of 8.8 to 12.8 by axis.", "Only the nearest neighbours are listed, so longer bonds may be left out.", "The remaining notes are on the crystal's structure and ground state.", "The gap in r²SCAN is typically 20 to 30% too narrow, by our tests."], "caution": "Some of these results are doubtful; see the notes after them.", "values": {"host_band_gap_eV": 5.22, "stable_charges": [1, 0, -1], "transition_levels": [{"charges": "+1/0", "above_valence_band_eV": 0.48, "below_conduction_band_eV": 4.74}, {"charges": "0/-1", "above_valence_band_eV": 2.42, "below_conduction_band_eV": 2.8}]}, "structure": {"cell": {"a": 5.293, "c": 17.506}, "sites": [["Sr", "6c", 0, 0, 0.2103], ["Ca", "3a", 0, 0, 0], ["B", "6c", 0, 0, 0.4224], ["O", "18h", 0.1504, 0.8496, 0.5773]], "relaxed_in": "r²SCAN", "starting_structure": "a calculated one from the Open Quantum Materials Database"}, "ground_state": {"method": "r²SCAN", "program": "our DFT code", "energy_above_hull_meV_per_atom": 30, "magnetic_order": "none"}, "notes_on_the_results": {"notes": ["The perfect crystal gains by a distortion that a defect or a carrier set off in another calculation, so it is probably unstable at 0 K, and these numbers are for the undistorted form.", "VASP then ran HSE06 on three of the defect's structures and on the perfect cell, with the atoms held. Those are the states that were stable in r²SCAN or might become so, and the hybrid hasn't tested any other charge. The valence-band top is the perfect cell's highest level, moved by r²SCAN's step from its k-point to the true top, and the gap of 5.2 eV is HSE06's by our DFT code.", "As the Fermi level rises through the gap, the defect's charge goes from +1 to 0, then −1. (+1/0) lies 0.48 eV above the valence-band top and 4.74 eV below the conduction-band bottom. (0/−1) lies 2.42 eV above the valence-band top and 2.80 eV below the conduction-band bottom.", "Counting from the valence-band top, the study from r²SCAN's energies, in the same gap, has (+1/0) at 0.34 eV; (0/−1) at 2.45 eV.", "At a charge of −1, it has 1 B at 1.40 Å, where O had 1 B at 1.38 Å. At a charge of 0, with one unpaired electron and 77% of the atoms' spin on one N, it has 1 B at 1.42 Å, where O had 1 B at 1.38 Å. At a charge of +1, it has 1 B at 1.38 Å, where O had 1 B at 1.38 Å, and lies 0.5 Å off the site.", "In the study in r²SCAN, the last hole at a charge of +1 is bound hardly more deeply, if at all, than one that traps itself in the perfect crystal, which gains 0.46 eV with its self-interaction avoided. So it may belong or pass to the host, and that charge may not be stable. HSE06 often makes so wide a gap too narrow, by a few tenths of an eV or, in the widest, by over 2 eV, so levels may lie further from one edge or both than is given, and one just inside the true gap may be missed.", "The remaining notes are on the crystal's structure and ground state.", "Another structure of this formula, one from OQMD in space group C2/m, lies 27 meV per atom below the crystal."], "on_the_method": {"known_error": "Only two deep acceptors' levels were checked, which were 0.06 and 0.13 eV deeper than measured."}}, "run_times": {"this_property": ["Our DFT code, r²SCAN single point (11 atoms, 108 k-points): 6 s on 4 vCPUs (AMD EPYC).", "Our DFT code, HSE06 single point with band energies (11 atoms, 50 k-points, bands at 1 k-point): 22 s on 16 vCPUs (AMD EPYC).", "Our DFT code, r²SCAN single point with band energies (11 atoms, 196 k-points, bands at 4 k-points): 11 s on 4 vCPUs (AMD EPYC).", "Our DFT code, r²SCAN DFPT Γ-point phonons, permittivity and Born charges with their ground state (11 atoms, 108 k-points, further k-points of its own for the field's response): 19 s on 16 vCPUs (AMD EPYC).", "pydefect, finite-size charge corrections, 10 runs: 2 to 3 s each on 4 vCPUs, summing to 21 s.", "Its runs, timed or not, include those on the perfect crystal, and the semilocal search for the defect's structures."]}}